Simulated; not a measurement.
{"film": "amorphous In–Zn oxide (In:Zn = 1:5)", "defect": "one added F", "series": "Added F atoms in amorphous In–Zn oxide (In:Zn = 1:5), from site to site", "method": "Plane-wave PAW DFT in our DFT code, at the one k-point (¼, ¼, ¼) and at the film's own fixed lattice. r²SCAN found the structures, with the middle of a smooth cutoff at 330 eV in the searches and then at 540 eV. HSE06, DD-PBE0 and HISS are single points at those structures, at 510 eV. DD-PBE0 has 1/ε∞ = 0.253 of exact exchange, by the film's calculated ε∞, and HISS is a double range-separated hybrid. An even number of electrons was relaxed without spin, and then tested for a lower magnetic state in r²SCAN, but not in the hybrids. \"HSE06, relaxed\" is no single point, but has each structure converged again in HSE06. At each charge DFT relaxed starting structures about the site. Where a first round of those gave a form of the wanted sort, with an even number of electrons, a learned potential proposed more. The lowest form of that sort was taken, which needn't be the lowest in the cell. Where hops were searched, it then settled, step by step, into any lower minimum that it reaches with its charge kept, either over less than 0.2 eV or, if that minimum is no hop away, by a way no higher than its lowest hop. The film wasn't annealed about it. Only the ion F⁻ was searched, between the film's atoms or in the place of an O that it pushes out. The first starts lay within about 3.5 Å of the chosen O, and were followed wherever they relaxed to. A formation energy has the Fermi level at the same method's conduction edge, counts F from ½F₂ at rest, and has Kumagai and Oba's correction for a charge's images. The edges are from a 2×2×2 mesh through Γ. Electrons that spread over more than a quarter of the atoms are the band's, and give no value. Atoms' charges and spins, lengths and harmonic wavenumbers are r²SCAN's, the last with all but the defect's own atoms held. A free energy adds the ideal gases, those atoms' modes and an O₂'s spin states, less the chosen O's three modes for each O of the film that those atoms include or replace, and no other change in the film's vibrations or edges. To see whether the glass itself had relaxed, each of r²SCAN's forms was undone and relaxed, which can miss a gain. A form one hop away wasn't, and may include one. It's the end of a hop that was recorded, and others may end lower. In, Ga and Zn count as bonded to O, F or N within 2.65, 2.35 and 2.5 Å, and to Cl within 0.35 more. Two anions are bonded within 2.1 Å, or 2.3 with Cl. A metal's count of O leaves out an added O₂. Its bond to O is broken or made if it passes that length by 0.15 Å on both sides. Coordinates are in Å from the middle of the defect's anions, or from the O that has most of a lone hole, as are a form's distances to the chosen site and to other forms. The film's change leaves out any atom that is added or taken out, with its bonds.", "film's_making": "The film is modelled by 6 cubic, periodic and stoichiometric cells of 150 atoms, with no surface and no hydrogen of their own. A learned potential cooled each from a melt, at 30 K/ps from 1,900 to 700 K, at no pressure. Most compositions were cooled more slowly, but those like this one then tend to crystallise. 2 more of this film's cells were dropped for beginning to crystallise. r²SCAN relaxed the cells to zero pressure, though a cube keeps a shear stress of about 1 GPa, and aged them: it put a vacancy (neutral, and +2) or a proton at each O, or a hydride beside each metal atom, relaxed, undid that and relaxed again, and kept any form that was over 0.04 eV lower with no O–O or metal–metal bond. A wider search can still find lower ones. A sputtered or ALD film isn't made so, and its structure may differ.", "known_errors": "At 30 sites of ten such defects in three compositions, r²SCAN's search was repeated with up to twice the starts and other random shakes. Of their 55 forms, 51 kept their energy within 0.05 eV. The other four differed by 0.3 to 0.5 eV (20 to 35% of r²SCAN's mean gap), two each way, so a search can miss a lower form. In cells four times as large, relaxed again in r²SCAN at the lower cutoff and with no new search, 55 formation energies moved by 0.13 eV, and 39 levels by 0.12 (root mean squares; both about 9% of that gap). Those of charged added O, of two holes and of two trapped electrons moved by up to 0.5. At the same structures, 16 r²SCAN levels differed in VASP by 0.04 eV, and 47 formation energies by 0.08 (root mean squares; 3 and 6% of that gap).", "lab_check": "No energy or level of this defect in an amorphous film was compared with a measurement, so those and their trends with composition are unchecked. In crystals, the enthalpies of making ZnF₂ and GaF₃ from their metals' oxides and F₂, with O₂ given off, were compared with measured ones, at 298 K and with r²SCAN's harmonic modes. HSE06's were 2.5% off (0.05 eV for each F; a root mean square), within our bar of 0.2 eV, r²SCAN's and DD-PBE0's 3%, and HISS's 6%. HSE06's gap of amorphous InGaZnO₄ is 21% under measured ones, and DD-PBE0's and HISS's are 8 to 9% over.", "cell": {"atoms": "In12 Zn60 O78", "side_Å": 12.29, "film's_density_g/cm³": 5.92}, "site": "cell 4, site 113, an O that was chosen at random, apart from its cell's others", "cell's_gap_eV": {"r²SCAN": 0.86, "HSE06": 1.97, "DD-PBE0": 2.69, "HISS": 2.86, "HSE06, relaxed": 2.02}, "calculated_static_permittivity_in_the_correction": 12.1, "charges": [{"charge": "−1", "starting_structures": "45", "it_is": "a fluoride ion", "its_anions": [{"atom": "F", "its_metals_(and_how_many_O_each_has)": "Zn at 1.96 Å (3 O), Zn at 2.04 Å (4 O), Zn at 2.10 Å (4 O)", "Bader_charge_e": -0.8}], "from_the_chosen_site_Å": 2.85, "film's_change": {"furthest_move": "O by 1.26 Å", "move_over_0.5_Å": "2 O and 3 Zn", "bonds_broken": "3 Zn–O", "bonds_made": "1 Zn–O"}, "atoms_within_3.5_Å_xyz": "F 0.00 0.00 0.00; Zn 0.31 1.93 -0.13; Zn -1.58 -1.12 0.65; Zn 2.04 -0.41 -0.27; O -2.42 -0.62 -1.04; O 2.07 1.43 -1.09; O 1.44 -1.96 -1.38; O 2.25 -0.17 1.67; O -1.71 0.07 2.23; O -0.70 2.18 -1.72; O -0.24 -2.57 1.24; Zn 1.38 -1.85 2.03; Zn 0.16 -3.05 -0.56; Zn -2.10 1.00 -2.12; O 0.51 2.73 1.54; Zn -1.20 2.08 2.41; Zn 1.65 1.32 2.68", "its_own_atoms'_wavenumbers_cm⁻¹": [430, 313, 172], "formation_energy_eV": {"r²SCAN": -2.67, "HSE06": -2.64, "DD-PBE0": -2.98, "HISS": -3.39, "HSE06, relaxed": -2.67}, "of_which_the_images'_correction_in_r²SCAN_eV": 0.12, "to_add_for_a_free_energy_eV": {"against": "1 bar of F₂", "100 °C": 0.33}}], "notes": ["At charge −1, this is the form into which it settled while its hops were searched, 0.05 eV under the first search's lowest in r²SCAN."], "note_on_the_runs": "A run of rough relaxations has up to four, with the time of all and the steps of the longest.", "run_times": ["rough r²SCAN relaxations of a search, in our DFT code, 14 runs (150 to 151 atoms): 69 to 886 s each on 4 vCPUs (AMD EPYC, AMD EPYC 9755, Intel Xeon).", "relaxations with a learned potential, and not DFT (151 atoms): 6 s on one shared H100.", "r²SCAN relaxation and single point, in our DFT code, 3 runs (150 to 151 atoms): 182 to 306 s each on 8 vCPUs (AMD EPYC 9755, Intel Xeon).", "single points in HSE06, DD-PBE0, HISS, with the search for lower states, in our DFT code, 2 runs (151 atoms): 35 to 37 s each on one H100.", "HSE06 relaxation and single point, in our DFT code, 2 runs (151 atoms): 20 to 24 s each on one H100.", "r²SCAN force constants by finite differences, in our DFT code, 3 runs (150 to 151 atoms): 141 to 245 s each on 8 vCPUs (AMD EPYC, Intel Xeon, Intel Xeon 6975P-C).", "the molecule F₂ in each method, with its modes, in our DFT code (2 atoms): 143 s on 8 vCPUs (AMD EPYC).", "rough r²SCAN relaxations of a search, in our DFT code (150 atoms): 9 s on one H200.", "r²SCAN relaxation and single point, in our DFT code (150 atoms): 10 s on one H200.", "single points in HSE06, DD-PBE0, HISS, with the search for lower states, in our DFT code (150 atoms): 34 s on one H200.", "HSE06 relaxation and single point, in our DFT code (150 atoms): 20 s on one H200.", "single points in r²SCAN, HSE06, DD-PBE0, HISS, with the search for lower states, in our DFT code (150 atoms): 89 s on one H200.", "single points in HSE06, with the search for lower states, in our DFT code (150 atoms): 38 s on one H200."]}